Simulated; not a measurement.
{"series": "dissociative adsorption, as the crystal changes (reaction: Si₂H₆(g) → SiH₃* + SiH₃*; face: (001)-2×1; cover of the other sites: Cl; site: the two atoms of one dimer)", "what_changes": "the crystal", "about": "These values are gathered from the members' own records, and the series may have further members that aren't given here. A pair of members is compared in the methods that have both. The methods disagree on it if two put it in opposite orders, each by more than any stated margin, and it's otherwise too close to tell if one is within that margin. Signs are counted likewise. A percentage is null where the mean size is within the margin. Agreement between methods doesn't show that they're right.", "quantities": [{"quantity": "the barrier from the lowest earlier minimum on the surface to the saddle, in eV", "methods_and_checks": ["Plane-wave PAW DFT on slabs in the DFT code, with no zero-point terms. A learned potential proposed the structures, r²SCAN+rVV10 converged them, and any other method is a single point on those. This sort of step missed our check against measurements. Against 3 measured activation energies of hydrides' and HCl's sticking on Si(001) and Ge(001), with zero-point terms added and the lowest of our mechanisms for each, r²SCAN+rVV10 was off by 0.33 eV on average (98% of their mean size), and too low in each. On the same structures the error was 0.26 eV (77%) in HSE06-D3(BJ), 0.21 eV (62%) in rev-vdW-DF2, 0.19 eV (57%) in RPBE. An apparent activation energy of sticking is only a rough measure of the saddle's energy from the gas. RPBE has no dispersion term, so can put a state that dispersion binds, as it does a large adsorbed molecule, far too high. The methods' agreement is therefore also counted without it. A value “on a cluster” is a hybrid's on the slab, corrected to the named method on a cluster that is cut from it, and so isn't independent of that hybrid's."], "members": [{"member": "Ge, at the two atoms of one dimer (bare Ge and bare Ge)", "note": "Its own record lists a doubt. Its saddle is very loose, or another motion's.", "r²SCAN+rVV10": 0.56, "HSE06-D3(BJ)": 0.51, "rev-vdW-DF2": 0.5, "RPBE": 0.51, "ωB97M-V on a cluster": 0.53}, {"member": "Si, at the two atoms of one dimer (bare Si and bare Si)", "r²SCAN+rVV10": 0.47, "CCSD(T) on a cluster": 0.49, "HSE06-D3(BJ)": 0.4, "rev-vdW-DF2": 0.47, "RPBE": 0.82, "ωB97M-V on a cluster": 0.45}], "agreement": {"margin": 0.03, "all methods but RPBE and ωB97M-V on a cluster and CCSD(T) on a cluster": {"on_each_member's_sign": {"agree": 2, "disagree": 0}, "on_each_pair's_order": {"agree": 0, "disagree": 0, "too_close_to_tell": 1}}, "all methods": {"on_each_member's_sign": {"agree": 2, "disagree": 0}, "on_each_pair's_order": {"agree": 0, "disagree": 1}}, "HSE06-D3(BJ) against r²SCAN+rVV10": {"on_each_member's_sign": {"agree": 2, "disagree": 0}, "on_each_pair's_order": {"agree": 1, "disagree": 0}, "mean_difference": -0.06, "mean_absolute_difference_as_percent_of_the_mean_size": 11.7, "mean_absolute_difference_in_changes_between_members_as_percent_of_their_mean_size": 22.2}, "rev-vdW-DF2 against r²SCAN+rVV10": {"on_each_member's_sign": {"agree": 2, "disagree": 0}, "on_each_pair's_order": {"agree": 0, "disagree": 0, "too_close_to_tell": 1}, "mean_difference": -0.03, "mean_absolute_difference_as_percent_of_the_mean_size": 5.8, "mean_absolute_difference_in_changes_between_members_as_percent_of_their_mean_size": 66.7}, "RPBE against r²SCAN+rVV10": {"on_each_member's_sign": {"agree": 2, "disagree": 0}, "on_each_pair's_order": {"agree": 0, "disagree": 1}, "mean_difference": 0.15, "mean_absolute_difference_as_percent_of_the_mean_size": 38.8, "mean_absolute_difference_in_changes_between_members_as_percent_of_their_mean_size": 444.4}, "ωB97M-V on a cluster against r²SCAN+rVV10": {"on_each_member's_sign": {"agree": 2, "disagree": 0}, "on_each_pair's_order": {"agree": 1, "disagree": 0}, "mean_difference": -0.025, "mean_absolute_difference_as_percent_of_the_mean_size": 4.9, "mean_absolute_difference_in_changes_between_members_as_percent_of_their_mean_size": 11.1}}}, {"quantity": "the largest rise on the whole way from the reactants to the products, any desorption included, in eV", "methods_and_checks": ["Plane-wave PAW DFT on slabs in the DFT code, with no zero-point terms. A learned potential proposed the structures, r²SCAN+rVV10 converged them, and any other method is a single point on those. This sort of step missed our check against measurements. Against 3 measured activation energies of hydrides' and HCl's sticking on Si(001) and Ge(001), with zero-point terms added and the lowest of our mechanisms for each, r²SCAN+rVV10 was off by 0.33 eV on average (98% of their mean size), and too low in each. On the same structures the error was 0.26 eV (77%) in HSE06-D3(BJ), 0.21 eV (62%) in rev-vdW-DF2, 0.19 eV (57%) in RPBE. An apparent activation energy of sticking is only a rough measure of the saddle's energy from the gas. RPBE has no dispersion term, so can put a state that dispersion binds, as it does a large adsorbed molecule, far too high. The methods' agreement is therefore also counted without it. A value “on a cluster” is a hybrid's on the slab, corrected to the named method on a cluster that is cut from it, and so isn't independent of that hybrid's."], "members": [{"member": "Ge, at the two atoms of one dimer (bare Ge and bare Ge)", "note": "Its own record lists a doubt. Its saddle is very loose, or another motion's.", "r²SCAN+rVV10": 0.56, "HSE06-D3(BJ)": 0.51, "rev-vdW-DF2": 0.5, "RPBE": 0.6, "ωB97M-V on a cluster": 0.53}, {"member": "Si, at the two atoms of one dimer (bare Si and bare Si)", "r²SCAN+rVV10": 0.47, "CCSD(T) on a cluster": 0.49, "HSE06-D3(BJ)": 0.4, "rev-vdW-DF2": 0.47, "RPBE": 0.86, "ωB97M-V on a cluster": 0.45}], "agreement": {"margin": 0.03, "all methods but RPBE and ωB97M-V on a cluster and CCSD(T) on a cluster": {"on_each_member's_sign": {"agree": 2, "disagree": 0}, "on_each_pair's_order": {"agree": 0, "disagree": 0, "too_close_to_tell": 1}}, "all methods": {"on_each_member's_sign": {"agree": 2, "disagree": 0}, "on_each_pair's_order": {"agree": 0, "disagree": 1}}, "HSE06-D3(BJ) against r²SCAN+rVV10": {"on_each_member's_sign": {"agree": 2, "disagree": 0}, "on_each_pair's_order": {"agree": 1, "disagree": 0}, "mean_difference": -0.06, "mean_absolute_difference_as_percent_of_the_mean_size": 11.7, "mean_absolute_difference_in_changes_between_members_as_percent_of_their_mean_size": 22.2}, "rev-vdW-DF2 against r²SCAN+rVV10": {"on_each_member's_sign": {"agree": 2, "disagree": 0}, "on_each_pair's_order": {"agree": 0, "disagree": 0, "too_close_to_tell": 1}, "mean_difference": -0.03, "mean_absolute_difference_as_percent_of_the_mean_size": 5.8, "mean_absolute_difference_in_changes_between_members_as_percent_of_their_mean_size": 66.7}, "RPBE against r²SCAN+rVV10": {"on_each_member's_sign": {"agree": 2, "disagree": 0}, "on_each_pair's_order": {"agree": 0, "disagree": 1}, "mean_difference": 0.215, "mean_absolute_difference_as_percent_of_the_mean_size": 41.7, "mean_absolute_difference_in_changes_between_members_as_percent_of_their_mean_size": 388.9}, "ωB97M-V on a cluster against r²SCAN+rVV10": {"on_each_member's_sign": {"agree": 2, "disagree": 0}, "on_each_pair's_order": {"agree": 1, "disagree": 0}, "mean_difference": -0.025, "mean_absolute_difference_as_percent_of_the_mean_size": 4.9, "mean_absolute_difference_in_changes_between_members_as_percent_of_their_mean_size": 11.1}}}, {"quantity": "the saddle's energy from the gas, in eV", "methods_and_checks": ["Plane-wave PAW DFT on slabs in the DFT code, with no zero-point terms. A learned potential proposed the structures, r²SCAN+rVV10 converged them, and any other method is a single point on those. This sort of step missed our check against measurements. Against 3 measured activation energies of hydrides' and HCl's sticking on Si(001) and Ge(001), with zero-point terms added and the lowest of our mechanisms for each, r²SCAN+rVV10 was off by 0.33 eV on average (98% of their mean size), and too low in each. On the same structures the error was 0.26 eV (77%) in HSE06-D3(BJ), 0.21 eV (62%) in rev-vdW-DF2, 0.19 eV (57%) in RPBE. An apparent activation energy of sticking is only a rough measure of the saddle's energy from the gas. RPBE has no dispersion term, so can put a state that dispersion binds, as it does a large adsorbed molecule, far too high. The methods' agreement is therefore also counted without it. A value “on a cluster” is a hybrid's on the slab, corrected to the named method on a cluster that is cut from it, and so isn't independent of that hybrid's."], "members": [{"member": "Ge, at the two atoms of one dimer (bare Ge and bare Ge)", "note": "Its own record lists a doubt. Its saddle is very loose, or another motion's.", "r²SCAN+rVV10": -0.39, "HSE06-D3(BJ)": -0.58, "rev-vdW-DF2": -0.36, "RPBE": 0.6, "ωB97M-V on a cluster": -0.5}, {"member": "Si, at the two atoms of one dimer (bare Si and bare Si)", "r²SCAN+rVV10": -0.19, "CCSD(T) on a cluster": -0.18, "HSE06-D3(BJ)": -0.44, "rev-vdW-DF2": -0.21, "RPBE": 0.86, "ωB97M-V on a cluster": -0.31}], "agreement": {"margin": 0.03, "all methods but RPBE and ωB97M-V on a cluster and CCSD(T) on a cluster": {"on_each_member's_sign": {"agree": 2, "disagree": 0}, "on_each_pair's_order": {"agree": 1, "disagree": 0}}, "all methods": {"on_each_member's_sign": {"agree": 0, "disagree": 2}, "on_each_pair's_order": {"agree": 1, "disagree": 0}}, "HSE06-D3(BJ) against r²SCAN+rVV10": {"on_each_member's_sign": {"agree": 2, "disagree": 0}, "on_each_pair's_order": {"agree": 1, "disagree": 0}, "mean_difference": -0.22, "mean_absolute_difference_as_percent_of_the_mean_size": 75.9, "mean_absolute_difference_in_changes_between_members_as_percent_of_their_mean_size": 30.0}, "rev-vdW-DF2 against r²SCAN+rVV10": {"on_each_member's_sign": {"agree": 2, "disagree": 0}, "on_each_pair's_order": {"agree": 1, "disagree": 0}, "mean_difference": 0.005, "mean_absolute_difference_as_percent_of_the_mean_size": 8.6, "mean_absolute_difference_in_changes_between_members_as_percent_of_their_mean_size": 25.0}, "RPBE against r²SCAN+rVV10": {"on_each_member's_sign": {"agree": 0, "disagree": 2}, "on_each_pair's_order": {"agree": 1, "disagree": 0}, "mean_difference": 1.02, "mean_absolute_difference_as_percent_of_the_mean_size": 351.7, "mean_absolute_difference_in_changes_between_members_as_percent_of_their_mean_size": 30.0}, "ωB97M-V on a cluster against r²SCAN+rVV10": {"on_each_member's_sign": {"agree": 2, "disagree": 0}, "on_each_pair's_order": {"agree": 1, "disagree": 0}, "mean_difference": -0.115, "mean_absolute_difference_as_percent_of_the_mean_size": 39.7, "mean_absolute_difference_in_changes_between_members_as_percent_of_their_mean_size": 5.0}}}, {"quantity": "the adsorption energy, in eV", "methods_and_checks": ["Plane-wave PAW DFT on slabs in the DFT code, with no zero-point terms. A learned potential proposed the structures, r²SCAN+rVV10 converged them, and any other method is a single point on those. This sort of step missed our check against measurements. Against 3 measured activation energies of hydrides' and HCl's sticking on Si(001) and Ge(001), with zero-point terms added and the lowest of our mechanisms for each, r²SCAN+rVV10 was off by 0.33 eV on average (98% of their mean size), and too low in each. On the same structures the error was 0.26 eV (77%) in HSE06-D3(BJ), 0.21 eV (62%) in rev-vdW-DF2, 0.19 eV (57%) in RPBE. An apparent activation energy of sticking is only a rough measure of the saddle's energy from the gas. RPBE has no dispersion term, so can put a state that dispersion binds, as it does a large adsorbed molecule, far too high. The methods' agreement is therefore also counted without it. A value “on a cluster” is a hybrid's on the slab, corrected to the named method on a cluster that is cut from it, and so isn't independent of that hybrid's."], "members": [{"member": "Ge, at the two atoms of one dimer (bare Ge and bare Ge)", "note": "Its own record lists a doubt.", "r²SCAN+rVV10": -0.95, "HSE06-D3(BJ)": -1.09, "rev-vdW-DF2": -0.86, "RPBE": 0.09, "ωB97M-V on a cluster": -1.03}, {"member": "Si, at the two atoms of one dimer (bare Si and bare Si)", "r²SCAN+rVV10": -0.66, "CCSD(T) on a cluster": -0.67, "HSE06-D3(BJ)": -0.84, "rev-vdW-DF2": -0.67, "RPBE": 0.03, "ωB97M-V on a cluster": -0.76}], "agreement": {"margin": 0.03, "all methods but RPBE and ωB97M-V on a cluster and CCSD(T) on a cluster": {"on_each_member's_sign": {"agree": 2, "disagree": 0}, "on_each_pair's_order": {"agree": 1, "disagree": 0}}, "all methods": {"on_each_member's_sign": {"agree": 0, "disagree": 1, "too_close_to_tell": 1}, "on_each_pair's_order": {"agree": 0, "disagree": 1}}, "HSE06-D3(BJ) against r²SCAN+rVV10": {"on_each_member's_sign": {"agree": 2, "disagree": 0}, "on_each_pair's_order": {"agree": 1, "disagree": 0}, "mean_difference": -0.16, "mean_absolute_difference_as_percent_of_the_mean_size": 19.9, "mean_absolute_difference_in_changes_between_members_as_percent_of_their_mean_size": 13.8}, "rev-vdW-DF2 against r²SCAN+rVV10": {"on_each_member's_sign": {"agree": 2, "disagree": 0}, "on_each_pair's_order": {"agree": 1, "disagree": 0}, "mean_difference": 0.04, "mean_absolute_difference_as_percent_of_the_mean_size": 6.2, "mean_absolute_difference_in_changes_between_members_as_percent_of_their_mean_size": 34.5}, "RPBE against r²SCAN+rVV10": {"on_each_member's_sign": {"agree": 0, "disagree": 1, "too_close_to_tell": 1}, "on_each_pair's_order": {"agree": 0, "disagree": 1}, "mean_difference": 0.865, "mean_absolute_difference_as_percent_of_the_mean_size": 107.5, "mean_absolute_difference_in_changes_between_members_as_percent_of_their_mean_size": 120.7}, "ωB97M-V on a cluster against r²SCAN+rVV10": {"on_each_member's_sign": {"agree": 2, "disagree": 0}, "on_each_pair's_order": {"agree": 1, "disagree": 0}, "mean_difference": -0.09, "mean_absolute_difference_as_percent_of_the_mean_size": 11.2, "mean_absolute_difference_in_changes_between_members_as_percent_of_their_mean_size": 6.9}}}, {"quantity": "the reaction energy, in eV", "methods_and_checks": ["Plane-wave PAW DFT on slabs in the DFT code, with no zero-point terms. A learned potential proposed the structures, r²SCAN+rVV10 converged them, and any other method is a single point on those. This sort of step missed our check against measurements. Against 3 measured activation energies of hydrides' and HCl's sticking on Si(001) and Ge(001), with zero-point terms added and the lowest of our mechanisms for each, r²SCAN+rVV10 was off by 0.33 eV on average (98% of their mean size), and too low in each. On the same structures the error was 0.26 eV (77%) in HSE06-D3(BJ), 0.21 eV (62%) in rev-vdW-DF2, 0.19 eV (57%) in RPBE. An apparent activation energy of sticking is only a rough measure of the saddle's energy from the gas. RPBE has no dispersion term, so can put a state that dispersion binds, as it does a large adsorbed molecule, far too high. The methods' agreement is therefore also counted without it. A value “on a cluster” is a hybrid's on the slab, corrected to the named method on a cluster that is cut from it, and so isn't independent of that hybrid's."], "members": [{"member": "Ge, at the two atoms of one dimer (bare Ge and bare Ge)", "note": "Its own record lists a doubt.", "r²SCAN+rVV10": -2.23, "HSE06-D3(BJ)": -2.4, "rev-vdW-DF2": -1.82, "RPBE": -0.98, "ωB97M-V on a cluster": -2.37}, {"member": "Si, at the two atoms of one dimer (bare Si and bare Si)", "r²SCAN+rVV10": -2.68, "CCSD(T) on a cluster": -2.77, "HSE06-D3(BJ)": -2.88, "rev-vdW-DF2": -2.47, "RPBE": -1.54, "ωB97M-V on a cluster": -2.79}], "agreement": {"margin": 0.03, "all methods but RPBE and ωB97M-V on a cluster and CCSD(T) on a cluster": {"on_each_member's_sign": {"agree": 2, "disagree": 0}, "on_each_pair's_order": {"agree": 1, "disagree": 0}}, "all methods": {"on_each_member's_sign": {"agree": 2, "disagree": 0}, "on_each_pair's_order": {"agree": 1, "disagree": 0}}, "HSE06-D3(BJ) against r²SCAN+rVV10": {"on_each_member's_sign": {"agree": 2, "disagree": 0}, "on_each_pair's_order": {"agree": 1, "disagree": 0}, "mean_difference": -0.185, "mean_absolute_difference_as_percent_of_the_mean_size": 7.5, "mean_absolute_difference_in_changes_between_members_as_percent_of_their_mean_size": 6.7}, "rev-vdW-DF2 against r²SCAN+rVV10": {"on_each_member's_sign": {"agree": 2, "disagree": 0}, "on_each_pair's_order": {"agree": 1, "disagree": 0}, "mean_difference": 0.31, "mean_absolute_difference_as_percent_of_the_mean_size": 12.6, "mean_absolute_difference_in_changes_between_members_as_percent_of_their_mean_size": 44.4}, "RPBE against r²SCAN+rVV10": {"on_each_member's_sign": {"agree": 2, "disagree": 0}, "on_each_pair's_order": {"agree": 1, "disagree": 0}, "mean_difference": 1.2, "mean_absolute_difference_as_percent_of_the_mean_size": 48.7, "mean_absolute_difference_in_changes_between_members_as_percent_of_their_mean_size": 24.4}, "ωB97M-V on a cluster against r²SCAN+rVV10": {"on_each_member's_sign": {"agree": 2, "disagree": 0}, "on_each_pair's_order": {"agree": 1, "disagree": 0}, "mean_difference": -0.125, "mean_absolute_difference_as_percent_of_the_mean_size": 5.1, "mean_absolute_difference_in_changes_between_members_as_percent_of_their_mean_size": 6.7}}}]}